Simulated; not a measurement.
{"material": "amorphous SiO₂/largely crystalline HfO₂ with an oxide layer of 75% Ga and 25% W", "family": "dipole layers between amorphous silica and largely crystalline hafnia", "design": {"dopant": "W", "codopant": "Ga", "share": 75}, "added_cations_1e14_per_cm2": {"Ga": 5.44, "W": 1.81}, "method": "Learned potentials made this structure. NEP89 quenched the two films, and PET-MAD relaxed them, and then, with every mass set to 25 u, melted the middle of the stack at 5000 K, held it at 3200 K for 4.5 ps, cooled it to 1400 K in 9 ps and then to 100 K, and relaxed it. r²SCAN at 500 eV (PAW, Γ point, dipole correction) then relaxed it for up to 12 steps, towards 0.12 eV/Å. Atoms tagged 0 stayed where the potentials put them, and those tagged 2 moved as one body. The undoped stacks' and crystalline oxides' values were calculated beforehand in the DFT code, with the same PAW files. A threshold shift is the vacuum step of a blank, which is the same stack with a layer of HfO₂, less this stack's.", "check_against_measurements": "This method missed its check: for six elements, differences between mean shifts were 0.32 V off, where 0.25 was allowed and predicting no change gives 0.44. That supports a large change's direction, and not its size. The other quantities are unchecked. No measured shift was compared for Ga. No measured shift was compared for W.", "limits": "There is no silicon channel, gate metal or fixed charge, and the layer was put at the interface by hand. The potentials have no explicit long-range electrostatics. PET-MAD's energies favour large dipoles more than r²SCAN's do, so it probably exaggerates differences between layers. The slab's free faces can set its gap. The melt's height is fixed by an assumed volume for each oxide, which the added thickness mostly repeats.", "note": "This is one small glass. Its step scatters from glass to glass by 0.6 to 1.2 V, depending on the layer, so only the mean of many is a prediction. A state's shares are as the DFT code divides it among the atoms, and another division would give other shares.", "zero_of_the_shifts": "The blank only adds HfO₂ to HfO₂, which should shift nothing, yet its vacuum step lies 0.26 ± 0.05 V from that of the stack with no layer, for an unknown cause. So the zero of these shifts is unsure by about that much, and those from the blank were mostly more negative than the measured ones.", "threshold_shift_of_all_cells_V": {"mean": 0.185, "standard_error": 0.071, "cells": 127, "mean_from_the_stack_with_no_layer": 0.453}, "r2SCAN": {"vacuum_step_hafnia_less_silica_eV": -1.711, "slab_gap_eV": 3.184, "highest_filled_state_shares": {"Si": 0.0, "O": 0.94, "Hf": 0.05, "Ga": 0.0, "W": 0.0}, "lowest_empty_state_shares": {"Si": 0.01, "O": 0.38, "Hf": 0.02, "Ga": 0.03, "W": 0.56}, "threshold_shift_V": -0.381, "largest_force_left_eV_per_angstrom": 0.08, "dopants": {"Ga": {"effective_coordination_number": 3.93, "oxygen_bond_angstrom": 1.851, "share_of_its_oxygens_on_Si": 0.41, "share_of_its_oxygens_on_Hf": 0.5}, "W": {"effective_coordination_number": 4.31, "oxygen_bond_angstrom": 1.835, "share_of_its_oxygens_on_Si": 0.11, "share_of_its_oxygens_on_Hf": 0.67}}, "Si_O_Si_bridges": 43, "oxygens_on_one_Si": 10, "O_O_bonds": 0}, "structure_from_the_learned_potentials": {"cell_angstrom": [10.5, 10.5, 29.0], "elements": "Si O Si Si Si O O O O Si O O Si O O O O O Si O O Si O O Si Si O Si O Si O O O O Si O O Si O Si O O O Si Si O Si Si Si O Si O O O Si O O O O O O O O Si O O O O O Si O O O Hf Hf Hf Hf Hf Hf O Hf O Hf O O O O O Hf Hf O O O O Hf O O O Hf O O O O O Hf O O O O Hf Hf Hf Hf O O O O O O O O Hf O Hf O O O Hf O O O O Hf O O O O Hf O Hf O O Hf O O Ga Ga O Ga O O Ga W O O O O Ga O O O O O O Ga O W", "tags": "11110110001110111110001100100110001001000111100100111100011001000011011112122121111121212221122221111212121121221211221111211221112211222222122211111111111111111111111", "positions_angstrom": [[9.155, 8.678, 11.762], [8.729, 10.26, 11.91], [5.102, 0.237, 12.191], [2.668, 7.901, 9.292], [8.864, 7.868, 6.297], [10.416, 1.803, 11.462], [2.126, 7.584, 10.784], [5.533, 2.681, 6.634], [7.373, 4.471, 5.994], [2.384, 2.802, 8.85], [8.596, 5.386, 16.641], [9.269, 3.917, 10.244], [4.846, 4.995, 11.753], [10.433, 10.126, 8.525], [6.532, 8.046, 10.035], [8.629, 1.181, 9.692], [9.15, 8.208, 10.194], [3.188, 1.609, 9.619], [7.912, 7.531, 9.364], [9.747, 3.645, 5.345], [7.304, 3.575, 8.438], [9.928, 2.061, 5.725], [5.083, 4.997, 10.163], [0.172, 8.579, 12.3], [4.35, 5.27, 8.754], [6.373, 3.944, 7.145], [3.338, 9.394, 9.339], [0.784, 9.171, 7.513], [3.167, 4.187, 8.635], [1.841, 4.907, 12.868], [0.705, 4.206, 12.004], [6.188, 0.344, 5.615], [8.029, 0.079, 7.461], [1.421, 7.861, 8.198], [0.116, 3.29, 10.855], [2.064, 2.247, 7.386], [4.922, 0.519, 7.968], [6.74, 2.657, 12.852], [10.311, 8.581, 6.376], [8.949, 4.845, 6.127], [3.718, 6.763, 8.834], [1.422, 6.427, 13.048], [6.11, 1.178, 13.053], [8.507, 4.546, 8.988], [4.141, 0.309, 9.361], [1.906, 10.106, 6.83], [2.13, 1.106, 6.253], [8.929, 1.207, 11.278], [5.07, 1.144, 6.468], [5.334, 5.141, 7.486], [3.107, 1.114, 14.142], [3.645, 0.738, 12.655], [5.22, 0.322, 10.591], [7.899, 5.919, 9.545], [7.746, 10.481, 5.855], [3.649, 1.097, 5.67], [9.071, 6.394, 5.622], [5.616, 3.637, 12.241], [5.367, 6.353, 12.433], [9.815, 1.931, 7.354], [0.899, 1.515, 5.254], [4.144, 4.989, 15.415], [9.45, 4.824, 7.684], [9.256, 0.728, 8.293], [8.181, 7.773, 7.782], [7.981, 8.925, 5.415], [3.299, 4.724, 12.198], [8.039, 2.373, 11.995], [8.751, 1.072, 5.138], [1.61, 7.852, 12.311], [5.356, 9.181, 12.68], [1.062, 3.187, 9.594], [1.834, 0.937, 20.199], [7.079, 9.049, 23.433], [5.316, 7.349, 18.674], [8.829, 6.465, 22.334], [5.327, 1.213, 22.332], [3.562, 4.827, 19.748], [5.327, 6.463, 22.335], [6.728, 5.823, 18.273], [7.115, 4.59, 19.835], [8.753, 0.821, 20.184], [0.024, 4.918, 19.761], [1.963, 8.84, 19.97], [1.826, 10.344, 23.802], [8.884, 3.665, 20.314], [0.082, 5.056, 21.855], [1.836, 6.189, 20.183], [0.078, 9.052, 23.434], [1.827, 6.463, 22.338], [0.074, 10.306, 21.85], [3.698, 8.794, 18.025], [10.413, 3.442, 18.348], [3.576, 10.301, 21.848], [0.078, 3.8, 23.436], [7.079, 2.326, 22.044], [1.825, 2.65, 23.859], [5.274, 6.141, 20.293], [7.939, 3.616, 16.339], [7.526, 2.921, 18.305], [0.075, 0.903, 18.311], [8.829, 7.901, 23.861], [3.691, 10.4, 15.123], [5.327, 10.342, 23.804], [7.106, 10.028, 19.311], [0.079, 7.582, 22.044], [1.867, 3.69, 19.927], [8.234, 0.24, 17.551], [8.826, 10.342, 23.808], [3.687, 10.14, 19.717], [8.829, 1.214, 22.333], [3.578, 9.049, 23.432], [0.248, 9.978, 19.809], [1.828, 7.903, 23.862], [5.4, 0.981, 20.074], [0.056, 6.483, 18.401], [7.08, 10.299, 21.848], [3.577, 7.576, 22.046], [5.377, 8.92, 19.972], [9.108, 8.939, 19.203], [5.037, 8.227, 15.63], [5.163, 2.173, 18.234], [0.077, 2.334, 22.041], [1.7, 2.27, 18.505], [6.969, 8.34, 18.107], [7.079, 7.576, 22.045], [8.825, 5.092, 23.805], [1.874, 7.414, 18.476], [1.551, 2.664, 16.42], [9.052, 8.238, 16.442], [5.328, 2.65, 23.858], [3.574, 5.049, 21.852], [8.524, 6.912, 17.996], [5.249, 3.629, 19.681], [7.075, 5.05, 21.85], [3.577, 2.327, 22.044], [5.326, 5.091, 23.808], [3.576, 3.798, 23.435], [8.829, 2.65, 23.861], [1.825, 1.215, 22.33], [5.76, 0.245, 17.675], [5.328, 7.901, 23.858], [7.078, 3.798, 23.433], [1.828, 5.093, 23.815], [5.877, 3.084, 16.572], [0.367, 1.844, 15.179], [5.19, 3.536, 14.959], [3.382, 3.62, 17.784], [4.174, 8.681, 14.127], [6.935, 3.411, 14.312], [0.78, 9.068, 17.761], [9.114, 2.241, 19.052], [2.566, 4.295, 16.036], [1.541, 1.303, 13.964], [3.603, 6.269, 18.338], [9.329, 2.667, 15.447], [3.404, 1.087, 18.228], [4.64, 9.711, 16.627], [8.672, 6.135, 20.039], [1.807, 5.702, 16.676], [8.046, 7.835, 12.561], [2.662, 8.638, 13.209], [3.752, 2.486, 14.738], [10.263, 0.092, 15.557], [6.378, 7.754, 11.843], [1.741, 4.25, 14.361], [9.681, 9.793, 17.012]]}, "structure_after_r2SCAN": {"cell_angstrom": [10.5, 10.5, 29.0], "elements": "Si O Si Si Si O O O O Si O O Si O O O O O Si O O Si O O Si Si O Si O Si O O O O Si O O Si O Si O O O Si Si O Si Si Si O Si O O O Si O O O O O O O O Si O O O O O Si O O O Hf Hf Hf Hf Hf Hf O Hf O Hf O O O O O Hf Hf O O O O Hf O O O Hf O O O O O Hf O O O O Hf Hf Hf Hf O O O O O O O O Hf O Hf O O O Hf O O O O Hf O O O O Hf O Hf O O Hf O O Ga Ga O Ga O O Ga W O O O O Ga O O O O O O Ga O W", "tags": "11110110001110111110001100100110001001000111100100111100011001000011011112122121111121212221122221111212121121221211221111211221112211222222122211111111111111111111111", "positions_angstrom": [[9.197, 8.566, 11.772], [8.868, 10.168, 11.936], [5.03, 0.145, 12.177], [2.647, 7.87, 9.296], [8.864, 7.868, 6.297], [10.458, 1.788, 11.482], [2.076, 7.426, 10.748], [5.533, 2.681, 6.634], [7.373, 4.471, 5.994], [2.384, 2.802, 8.85], [8.533, 4.6, 16.758], [9.246, 3.868, 10.258], [4.886, 4.967, 11.779], [10.433, 10.126, 8.525], [6.55, 8.031, 10.003], [8.66, 1.143, 9.729], [9.178, 8.164, 10.188], [3.182, 1.603, 9.62], [7.935, 7.509, 9.353], [9.747, 3.645, 5.345], [7.304, 3.575, 8.438], [9.928, 2.061, 5.725], [5.054, 5.004, 10.18], [0.176, 8.328, 12.356], [4.35, 5.27, 8.754], [6.373, 3.944, 7.145], [3.294, 9.377, 9.372], [0.784, 9.171, 7.513], [3.167, 4.187, 8.635], [1.915, 4.731, 12.906], [0.772, 4.21, 11.928], [6.188, 0.344, 5.615], [8.029, 0.079, 7.461], [1.421, 7.861, 8.198], [0.119, 3.263, 10.837], [2.064, 2.247, 7.386], [4.922, 0.519, 7.968], [6.744, 2.598, 12.878], [10.311, 8.581, 6.376], [8.949, 4.845, 6.127], [3.718, 6.763, 8.834], [1.605, 6.272, 13.139], [5.94, 1.199, 13.012], [8.514, 4.528, 8.991], [4.116, 0.288, 9.349], [1.906, 10.106, 6.83], [2.13, 1.106, 6.253], [8.995, 1.13, 11.315], [5.07, 1.144, 6.468], [5.334, 5.141, 7.486], [2.962, 0.598, 14.172], [3.545, 0.501, 12.659], [5.182, 0.275, 10.587], [7.92, 5.902, 9.562], [7.746, 10.481, 5.855], [3.649, 1.097, 5.67], [9.071, 6.394, 5.622], [5.881, 3.751, 12.184], [5.249, 6.411, 12.417], [9.815, 1.931, 7.354], [0.899, 1.515, 5.254], [4.062, 4.318, 15.7], [9.45, 4.824, 7.684], [9.256, 0.728, 8.293], [8.181, 7.773, 7.782], [7.981, 8.925, 5.415], [3.409, 4.503, 12.313], [8.085, 2.213, 12.131], [8.751, 1.072, 5.138], [1.637, 7.663, 12.298], [5.425, 9.123, 12.666], [1.03, 3.153, 9.554], [1.68, 0.142, 20.221], [6.915, 8.208, 23.472], [5.167, 6.558, 18.732], [8.665, 5.624, 22.373], [5.162, 0.372, 22.371], [3.404, 4.02, 19.778], [5.163, 5.621, 22.374], [6.566, 5.034, 18.294], [6.948, 3.793, 19.868], [8.582, 0.02, 20.223], [-0.137, 4.104, 19.808], [1.831, 8.036, 19.994], [1.662, 9.503, 23.842], [8.723, 2.867, 20.377], [-0.082, 4.215, 21.894], [1.683, 5.371, 20.223], [-0.086, 8.211, 23.473], [1.663, 5.622, 22.378], [-0.09, 9.464, 21.889], [3.583, 8.016, 17.999], [10.233, 2.629, 18.393], [3.411, 9.46, 21.887], [-0.086, 2.958, 23.475], [6.914, 1.485, 22.083], [1.661, 1.809, 23.898], [5.134, 5.315, 20.331], [7.797, 2.877, 16.4], [7.355, 2.161, 18.365], [-0.067, 0.096, 18.337], [8.665, 7.06, 23.9], [3.696, 9.95, 15.113], [5.163, 9.501, 23.844], [6.937, 9.242, 19.336], [-0.086, 6.741, 22.083], [1.695, 2.88, 19.96], [8.082, -0.539, 17.591], [8.661, 9.501, 23.848], [3.539, 9.335, 19.733], [8.665, 0.373, 22.373], [3.414, 8.208, 23.471], [0.133, 9.177, 19.841], [1.663, 7.062, 23.902], [5.218, 0.182, 20.125], [-0.11, 5.71, 18.5], [6.915, 9.458, 21.887], [3.413, 6.734, 22.086], [5.203, 8.114, 20.028], [8.987, 8.169, 19.189], [4.94, 7.669, 15.475], [4.981, 1.39, 18.273], [-0.087, 1.492, 22.08], [1.547, 1.5, 18.517], [6.817, 7.555, 18.168], [6.914, 6.735, 22.084], [8.66, 4.25, 23.845], [1.709, 6.599, 18.5], [1.351, 2.028, 16.405], [8.899, 7.463, 16.486], [5.164, 1.809, 23.897], [3.41, 4.208, 21.891], [8.382, 6.141, 18.05], [5.09, 2.821, 19.727], [6.911, 4.209, 21.889], [3.412, 1.486, 22.084], [5.161, 4.25, 23.847], [3.412, 2.957, 23.475], [8.665, 1.809, 23.9], [1.661, 0.374, 22.369], [5.593, -0.552, 17.773], [5.164, 7.06, 23.898], [6.914, 2.956, 23.473], [1.663, 4.252, 23.854], [5.767, 2.124, 16.554], [0.168, 1.088, 15.225], [5.057, 2.883, 15.092], [3.22, 2.824, 17.846], [4.254, 8.302, 13.961], [6.795, 3.144, 14.443], [0.646, 8.267, 17.779], [8.933, 1.447, 19.11], [2.404, 3.618, 16.031], [1.384, 0.657, 14.012], [3.458, 5.492, 18.41], [9.11, 1.888, 15.451], [3.23, 0.282, 18.232], [4.476, 9.002, 16.623], [8.496, 5.334, 20.082], [1.642, 4.969, 16.799], [8.046, 7.746, 12.536], [2.735, 8.509, 13.07], [3.488, 2.029, 14.802], [10.138, -0.666, 15.616], [6.397, 7.712, 11.791], [1.716, 3.94, 14.33], [9.536, 9.013, 17.063]]}, "run_times": ["melt and quench of 2 cells with the learned potential PET-MAD, 64 runs (167 atoms): 2,090 to 6,713 s each on 4 vCPUs (AMD EPYC, Intel Xeon).", "r²SCAN relaxation, 127 runs (167 atoms): 114 to 1,337 s each on 16 vCPUs (AMD EPYC, Intel Xeon).", "HSE06 single point, 4 runs (167 atoms): 432 to 1,443 s each on 16 vCPUs (AMD EPYC, Intel Xeon)."]}